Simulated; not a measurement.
{"formula": "C4H13Cl2N5O2", "space_group": "C2/c", "property": "electric field gradients and quadrupole couplings", "method": {"name": "r²SCAN+rVV10", "program": "dft", "known_error": "In our tests on 74 crystals, 83 quadrupole couplings of various elements lay typically 10% from the measured ones, and within 25% four times in five, though small ones can be far off."}, "notes": ["The gradients are for atoms at rest. Vzz is the tensor's principal value of largest size. A coupling is the size of eQVzz/h, for the isotope's tabulated quadrupole moment Q (Stone, IAEA, INDC(NDS)-0833, 2021). A site's number counts its element's sites in the structure's order.", "Our tests had no ²H, and no ¹⁴N in a molecule. Where water or a CH₃, NH₃ or NH₄ group turns, a measured coupling is an average, and can be far smaller.", "The remaining notes are on the crystal's structure and ground state.", "In a crystal of molecules, the gap in r²SCAN+rVV10 was typically 35 to 45% narrower than by G₀W₀ in our tests."], "caution": "Some of these results are doubtful; see the notes after them.", "values": {"sites": {"C1": {"Vzz_1e21_V_per_m2": 2.18, "asymmetry": 0.57}, "C2": {"Vzz_1e21_V_per_m2": -0.78, "asymmetry": 0.99}, "C3": {"Vzz_1e21_V_per_m2": -3.04, "asymmetry": 0.68}, "H1": {"Vzz_1e21_V_per_m2": 2.98, "asymmetry": 0.13, "isotope": "2H", "quadrupole_coupling_size_MHz": 0.206, "highest_NQR_line_MHz": 0.161}, "H2": {"Vzz_1e21_V_per_m2": 2.65, "asymmetry": 0.21, "isotope": "2H", "quadrupole_coupling_size_MHz": 0.183, "highest_NQR_line_MHz": 0.147}, "H3": {"Vzz_1e21_V_per_m2": 2.52, "asymmetry": 0.26, "isotope": "2H", "quadrupole_coupling_size_MHz": 0.174, "highest_NQR_line_MHz": 0.142}, "H4": {"Vzz_1e21_V_per_m2": 3.04, "asymmetry": 0.18, "isotope": "2H", "quadrupole_coupling_size_MHz": 0.21, "highest_NQR_line_MHz": 0.167}, "H5": {"Vzz_1e21_V_per_m2": 3.46, "asymmetry": 0.17, "isotope": "2H", "quadrupole_coupling_size_MHz": 0.239, "highest_NQR_line_MHz": 0.19}, "H6": {"Vzz_1e21_V_per_m2": 3.77, "asymmetry": 0.11, "isotope": "2H", "quadrupole_coupling_size_MHz": 0.261, "highest_NQR_line_MHz": 0.203}, "H7": {"Vzz_1e21_V_per_m2": 3.33, "asymmetry": 0.11, "isotope": "2H", "quadrupole_coupling_size_MHz": 0.23, "highest_NQR_line_MHz": 0.179}, "O": {"Vzz_1e21_V_per_m2": -12.7, "asymmetry": 0.89, "isotope": "17O", "quadrupole_coupling_size_MHz": 7.88, "highest_NQR_line_MHz": 2.12}, "N1": {"Vzz_1e21_V_per_m2": -6.09, "asymmetry": 0.68, "isotope": "14N", "quadrupole_coupling_size_MHz": 3.01, "highest_NQR_line_MHz": 2.77}, "N2": {"Vzz_1e21_V_per_m2": -7.29, "asymmetry": 0.48, "isotope": "14N", "quadrupole_coupling_size_MHz": 3.6, "highest_NQR_line_MHz": 3.13}, "N3": {"Vzz_1e21_V_per_m2": -6.89, "asymmetry": 0.45, "isotope": "14N", "quadrupole_coupling_size_MHz": 3.41, "highest_NQR_line_MHz": 2.94}, "Cl": {"Vzz_1e21_V_per_m2": -1.27, "asymmetry": 0.65, "Vzz_axis": "at 84° to the line to its nearest atom, an H", "isotope": "35Cl", "quadrupole_coupling_size_MHz": 2.52, "highest_NQR_line_MHz": 1.34}}}, "structure": {"cell": {"a": 13.697, "b": 8.398, "c": 9.258, "beta": 109.71}, "sites": [["C", "4e", 0, 0.0106, 0.25], ["C", "4e", 0, 0.6804, 0.25], ["C", "8f", 0.0596, 0.2351, 0.8785], ["H", "4e", 0, 0.5519, 0.25], ["H", "8f", 0.0463, 0.2299, 0.3434], ["H", "8f", 0.1058, 0.0112, 0.9693], ["H", "8f", 0.1252, 0.4211, 0.0183], ["H", "8f", 0.1648, 0.2316, 0.0949], ["H", "8f", 0.1594, 0.2955, 0.5712], ["H", "8f", 0.183, 0.3807, 0.4371], ["O", "8f", 0.1275, 0.3606, 0.4802], ["N", "4e", 0, 0.1664, 0.25], ["N", "8f", 0.0561, 0.0715, 0.8751], ["N", "8f", 0.1196, 0.3002, 0.0082], ["Cl", "8f", 0.2154, 0.053, 0.6773]], "relaxed_in": "r²SCAN+rVV10", "starting_structure": "a measured one from the Crystallography Open Database"}, "ground_state": {"method": "r²SCAN+rVV10", "program": "dft", "energy_above_hull_meV_per_atom": 75, "magnetic_order": "none"}, "notes_on_the_results": {"notes": ["By Löwdin's projections, Cl's p orbital along the axis of Vzz holds 1.92 electrons, and the two across it 1.88 each on average. These counts move charge from anions to cations, so they compare only between sites with like neighbours, and to about 0.03 electron. In our tests an imbalance of under 0.2 electron followed the gradient poorly.", "Where the asymmetry is near 1, Vzz's sign and axis say little.", "The remaining notes are on the crystal's structure and ground state.", "Its volume ends 5% smaller than in the measured structure from which it began. The calculation leaves out thermal and zero-point expansion."]}, "run_times": {"this_property": ["r²SCAN+rVV10 single point with electric field gradients (52 atoms, 72 k-points): 13 s on 16 vCPUs (AMD EPYC).", "r²SCAN+rVV10 single point (52 atoms, 72 k-points): 23 s on 16 vCPUs (AMD EPYC).", "Together these used 9.6 vCPU-minutes."]}}